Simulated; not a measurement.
{"formula": "NaMgPO4", "space_group": "Pnma", "property": "refractive index and optical absorption", "method": {"name": "r²SCAN by independent particles, moved to HSE06's gap, without excitons, local fields, phonons or spin–orbit coupling", "program": "dft", "known_error": "In our tests on 54 crystals with direct gaps over 1.2 eV, it missed the refractive index measured below the gap by 3% on average, while Abbe numbers were about a quarter too high, and absorption near the edge was often only half the measured."}, "notes": ["The onsets share the error of HSE06's gap. In our tests on 19 crystals other than halides to which it gave over 6 eV, HSE06 missed the measured gap, mostly an edge of absorption, by 0.65 eV on average, and was usually too narrow.", "The remaining notes are on the crystal's structure and ground state.", "The gap in r²SCAN is typically 20 to 30% too narrow, by our tests."], "structure": {"cell": {"a": 10.264, "b": 6.139, "c": 4.919}, "sites": [["Na", "4a", 0, 0, 0], ["Mg", "4c", 0.2185, 0.25, 0.4971], ["P", "4c", 0.3923, 0.25, 0.9408], ["O", "4c", 0.0357, 0.25, 0.6526], ["O", "4c", 0.3825, 0.25, 0.2506], ["O", "8d", 0.1775, 0.5522, 0.3071]], "relaxed_in": "r²SCAN", "starting_structure": "a guess, made by putting other elements into another crystal's structure, and relaxing or resizing it with learned potentials"}, "values": {"refractive_index_at_long_wavelengths": 1.57, "electronic_permittivity": 2.46, "refractive_index_at_589_nm": 1.58, "refractive_index_at_589_nm_by_polarisation": {"along a": 1.58, "along b": 1.57, "along c": 1.59}, "birefringence_at_long_wavelengths": 0.013, "birefringence_at_589_nm": 0.013, "abbe_number": 84, "onset_of_direct_absorption_at_1_per_μm_eV": 8.02, "onset_above_band_gap_eV": 1.1, "onset_of_direct_absorption_at_10_per_μm_eV": 8.53, "direct_absorption_at_589_nm_per_μm": 0, "efficiency_of_an_ideal_solar_cell_0.5_μm_thick_by_direct_absorption_percent": 0.0}, "ground_state": {"method": "r²SCAN", "program": "dft", "energy_above_hull_meV_per_atom": 0, "magnetic_order": "none"}, "notes_on_the_results": {"notes": ["Every transition is moved up by 1.14 eV, which makes the least direct gap 6.91 eV, as in HSE06. That is also its band gap.", "The transition across r²SCAN's least direct gap, at Γ, is forbidden or nearly so: its Kane energy 2|p|²/m is under 0.01 eV. The first transition at that point whose mean Kane energy is 1 eV or more lies 1.14 eV higher.", "Direct absorption that is under 1 per μm, but can still matter in a thick piece, begins at the least direct gap of 6.91 eV.", "Some polarisation reaches 1 per μm at 7.53 eV, and at 8.17 eV all of them do, a spread of 0.64 eV. By axis, it is first reached at 8.06 eV along a, 7.53 eV along b and 8.17 eV along c.", "Up to 14 eV, the mean ε₂, smoothed by 0.1 eV, has a peak of 3.6 at 11.8 eV."]}, "run_times": {"this_property": ["HSE06 single point with band energies (28 atoms, 16 k-points, bands at 5 k-points): 12 s on 16 vCPUs (AMD EPYC).", "r²SCAN single point with independent-particle optics (28 atoms, 60 k-points, 30-point k-mesh for the optics, 173 bands, k·p interpolation between the k-points): 2.3 min on 4 vCPUs (Intel Xeon).", "r²SCAN single point with independent-particle optics (28 atoms, 60 k-points, 1 k-point for the optics, 52 empty bands): 33 s on 4 vCPUs (Intel Xeon).", "Together these used 15 vCPU-minutes."]}}